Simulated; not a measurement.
{"formula": "LiSrAlF6", "space_group": "P-31c", "property": "elastic stiffness", "method": {"name": "r²SCAN, from the stresses under strains of about 1% with the atoms relaxed, at 0 K", "program": "dft", "known_error": "In our tests of r²SCAN on semiconductors and insulators without moments, the bulk modulus was typically 6% from the measured one (167 crystals), and the shear modulus 4%, mostly too high (57)."}, "notes": ["The constants are the independent ones, in Voigt's notation, with x along a and y in the plane of a and b.", "The first three moduli are a polycrystal's, as Hill's means of Reuss's and Voigt's bounds, and they give the sound speeds and the Debye temperature. The hydrostatic bulk modulus is a single crystal's, in the limit of zero pressure. The minimum conductivity is Cahill's estimate of what vibrations alone would carry in the same solid fully disordered, at high temperature, and isn't the crystal's.", "An elastically stable crystal can still have unstable vibrations.", "The remaining notes are on the crystal's structure and ground state.", "The gap of a halide in r²SCAN is typically 25 to 35% too narrow, by our tests."], "caution": "Some of these results are doubtful; see the notes after them.", "values": {"bulk_modulus_GPa": 65.9, "shear_modulus_GPa": 31.9, "young_modulus_GPa": 82.4, "poisson_ratio": 0.29, "elastically_stable": true, "elastic_constants_GPa": {"C11": 106, "C12": 40.5, "C13": 48.8, "C33": 105, "C44": 45.8, "C15": 20.8}, "density_g_per_cm3": 3.43, "hydrostatic_bulk_modulus_GPa": 65.9, "bulk_modulus_bounds_GPa": [65.9, 65.9], "shear_modulus_bounds_GPa": [27.0, 36.8], "universal_anisotropy_index": 1.8, "bulk_over_shear_modulus": 2.06, "young_moduli_along_x_y_z_GPa": [63.7, 63.7, 72.6], "linear_compressibilities_along_x_y_z_per_TPa": [5.3, 5.3, 4.59], "longitudinal_sound_speed_km_per_s": 5.62, "transverse_sound_speed_km_per_s": 3.05, "mean_sound_speed_km_per_s": 3.4, "debye_temperature_K": 435, "minimum_lattice_thermal_conductivity_W_per_m_K": 1.2}, "measured": ["Measured: Young's modulus 109 GPa (trigonal, 300 K).", "Measured: density 3.45 g/cm³ (trigonal, 300 K)."], "structure": {"cell": {"a": 5.06, "c": 10.295}, "sites": [["Li", "2c", "1/3", "2/3", 0.25], ["Sr", "2b", 0, 0, 0], ["Al", "2d", "2/3", "1/3", 0.25], ["F", "12i", 0.029, 0.3862, 0.6491]], "relaxed_in": "r²SCAN", "starting_structure": "a calculated one from the Materials Project"}, "ground_state": {"method": "r²SCAN", "program": "dft", "energy_above_hull_meV_per_atom": 0, "magnetic_order": "none"}, "notes_on_the_results": {"notes": ["The crystal is so anisotropic that its polycrystal's shear modulus, and what follows from that, is only a rough guide."]}, "run_times": {"this_property": ["r²SCAN relaxation in a fixed cell for the elastic constants, 5 runs (18 atoms, 108 k-points): from 4 s (1 step) to 26 s (4 steps) on 16 vCPUs, summing to 70 s."]}}